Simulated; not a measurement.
{"material": "amorphous Ta₅₂Ba₁₉Ti₁₇Nb₁₂ oxide", "nominal_atomic_percent": {"Ba": 6.07, "Nb": 3.83, "O": 68.05, "Ta": 16.61, "Ti": 5.43}, "how_its_cells_were_made": "The learned potential PET-MAD-S 1.6 cooled 6 melts of about 98 atoms (starting temperature 3800 to 4300 K) at 83 to 95 K/ps, with its pressure corrected to DFT's, to 45% of their starting temperature, and then to 300 K in a few ps. VASP, in r²SCAN+rVV10 without spin, then relaxed each glass's atoms and volume at 0 K. Springs kept the hot anions from pairing. So fast a quench leaves more disorder than a real glass has, and the composition may really crystallise or unmix.", "cells": 6, "density": {"method": "The volume that VASP's r²SCAN+rVV10 gave after the learned potential's quench.", "known_error": "It was 4% from the measured density (root mean square) in 45 oxide glasses and dense films.", "g_per_cm3": 6.34}, "thermal_conductivity": {"method": "Calculated by the harmonic theory of Allen and Feldman, in r²SCAN+rVV10 without spin, by our plane-wave PAW DFT code. That relaxed each cell's atoms again at its volume, to 0.003 eV/Å, and found its force constants by perturbation theory, at 500 eV and Γ. They were interpolated to 4×4×4 wavevectors, with the long-ranged forces of the Born charges. A mode's diffusivity sums its couplings to the others by the heat flux, and we gave that sum's delta function a Gaussian's standard deviation of 1.1 meV, which is four spacings of the lower half of the modes. The modes have Bose–Einstein statistics, and the structure is frozen at every temperature. Anharmonicity, the long free paths of sound waves, any electrons' heat and a film's interfaces are left out.", "known_error": "It usually reads low, and it failed its check on films. For about 55 bulk oxide glasses at room temperature, it gave a median 0.8 of the measured value, and 0.65 to 1.1 for eight in ten. About a quarter of those were measured as diffusivities, which we multiplied by our own heat capacities. For 19 oxide and nitride films the median was 0.8 too, but that range was 0.5 to 1.6, and it predicted the changes between one laboratory's films no better than assuming none. In–Zn and In–Ga–Zn oxides read 0.45 to 0.75, and no oxide of Hf or Zr could be checked. Other temperatures are nearly unchecked, and the cold values can be much lower still, as Si₃N₄'s was at 100 K.", "numerical_tests": "In tests on three to fourteen oxide cells each, other k-points, a higher cutoff or HSE06 moved the value at 300 K by under 2%. Twice the atoms moved Al₂O₃'s by 2%, and SiO₂'s by −1 ± 8%. VASP's force constants, with our own sum, agreed within 3% in two cells.", "cautions": ["Some of these results are doubtful; see the notes after them."], "at_300_k_w_per_m_k": 0.626, "its_standard_error_over_the_cells": 0.02, "by_cell_at_300_k_w_per_m_k": {"1": 0.569, "2": 0.671, "3": 0.716, "4": 0.579, "5": 0.621, "6": 0.598}, "thermal_diffusivity_at_300_k_mm2_per_s": 0.292, "by_temperature_w_per_m_k": {"100 K": 0.331, "150 K": 0.441, "200 K": 0.522, "250 K": 0.582, "300 K": 0.626, "400 K": 0.683, "500 K": 0.716, "600 K": 0.737}, "notes_on_the_results": {"cautions": ["In cells 1 and 3, some interpolated modes away from Γ are imaginary, and are left out."]}}, "minimum_thermal_conductivity": {"method": "Cahill and Pohl's formula, for comparison, with the speeds of sound from Voigt's averages of VASP's r²SCAN+rVV10 elastic constants. For those a learned potential proposed how the ions follow a strain.", "known_error": "For about 75 oxides and nitrides, the value at 300 K was a median 1.0 times the measured one, and 0.7 to 1.6 for eight in ten. Such cells' Young's moduli average about a fifth under the measured ones, so the speeds are probably a tenth low.", "longitudinal_and_transverse_speeds_km_per_s": [4.05, 2.19], "at_300_k_w_per_m_k": 0.74, "at_high_temperature_w_per_m_k": 0.79}, "thermodynamics": {"method": "Our harmonic sums over the same r²SCAN+rVV10 modes of our DFT code, at constant volume.", "known_error": "They weren't checked against measurements. They leave out anharmonicity, expansion, the glass transition and the configurational entropy.", "heat_capacity_j_per_g_k": {"100 K": 0.153, "150 K": 0.219, "200 K": 0.27, "250 K": 0.309, "300 K": 0.338, "400 K": 0.377, "500 K": 0.399, "600 K": 0.413}, "vibrational_entropy_at_300_k_j_per_k_and_mole_of_atoms": 21.4, "zero_point_energy_mev_per_atom": 68.7}, "vibrations": {"method": "Our sums over the same harmonic r²SCAN+rVV10 modes and Allen–Feldman diffusivities of our DFT code, with the cells pooled. A participation ratio is 1 where all atoms share a mode's energy equally.", "known_error": "They weren't checked against measurements. In four cells of various glasses, VASP's wavenumbers agreed within about 5 cm⁻¹ (root mean square). So small a cell describes the lowest band poorly, and overstates a localised mode's participation ratio.", "columns": ["per cent of the modes", "their mean diffusivity in mm²/s", "per cent of the conductivity at 300 K", "their mean participation ratio at Γ", "per cent of the infrared intensity at Γ, by the Born charges of every cell"], "by_wavenumber_per_cm": {"0 to 50": [3.4, 0.601, 9.2, 0.15, 0.2], "50 to 100": [9.7, 0.39, 17.1, 0.21, 1.2], "100 to 150": [9.2, 0.313, 12.8, 0.31, 2.2], "150 to 200": [8.5, 0.271, 9.9, 0.38, 3.2], "200 to 250": [8.4, 0.27, 9.4, 0.39, 5.0], "250 to 300": [7.6, 0.288, 8.6, 0.37, 7.8], "300 to 350": [7.0, 0.284, 7.5, 0.37, 7.9], "350 to 400": [6.5, 0.23, 5.2, 0.33, 6.2], "400 to 450": [6.0, 0.207, 4.1, 0.29, 7.2], "450 to 500": [5.3, 0.19, 3.1, 0.24, 7.8], "500 to 550": [4.7, 0.19, 2.4, 0.19, 8.3], "550 to 600": [3.9, 0.235, 2.3, 0.2, 10.1], "600 to 650": [4.1, 0.255, 2.4, 0.2, 10.3], "650 to 700": [4.0, 0.229, 1.9, 0.21, 9.6], "700 to 750": [2.1, 0.276, 1.1, 0.2, 5.1], "750 to 800": [1.9, 0.316, 1.0, 0.21, 2.6], "800 to 850": [2.3, 0.315, 1.0, 0.2, 1.8], "850 to 900": [2.6, 0.189, 0.6, 0.16, 1.9], "900 to 950": [2.1, 0.133, 0.3, 0.1, 1.3], "950 to 1000": [0.6, 0.056, 0.0, 0.07, 0.2]}}, "dielectric_response": {"method": "Perturbation theory in r²SCAN+rVV10 by our DFT code, on a shifted 2×2×2 mesh, with the ions' part from the harmonic modes at Γ. One soft mode can dominate that part in a cell, so these are medians over every cell.", "known_error": "These weren't themselves checked against measurements. In 356 oxide cells both constants were a median 2% above those of a method in VASP, whose static constant erred by about 25% against measured oxides. That one was 1.6 to 1.8 times too high for five of nine films with much La or Zr, and only 0.4 to 0.6 of the four highest measured constants, those of Nb₂O₅, SrTa₂O₆, LaLuO₃ and a bismuth borate.", "electronic_dielectric_constant": 4.08, "static_dielectric_constant": 20.0, "mean_born_charges_e": {"Ba": 2.92, "Nb": 5.61, "O": -2.39, "Ta": 5.99, "Ti": 4.97}}, "run_times": ["r²SCAN+rVV10 relaxation, perturbation theory with a field and Allen–Feldman sums in our DFT code, 6 runs (97 to 100 atoms): 536 to 732 s each on 16 vCPUs (AMD EPYC)."]}